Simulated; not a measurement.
{"step": "SiH3Cl* → SiH3* + Cl*", "face": "TaSi₂(10-12)", "about": "Part of a network of reactions for the thermal atomic layer deposition of TaSi2 on itself. The slab was cut from the crystal at rev-vdW-DF2's lattice (a = 4.800, c = 6.586 Å), and is 7.6 Å thick, with its lowest 52% of atoms held and Si outermost. In rev-vdW-DF2 it had the lowest surface energy of 24 endings of 6 low-index faces that aren't polar, each in its smallest cell, at chemical potentials midway between those of the film's equilibria with its two neighbouring solids. In rev-vdW-DF2's tests of this slab with Cl, CO and an adatom, a finer k-mesh than the energies' moved an energy of adsorption by up to 0.009 eV (0.6%), a wider cell (where the site was the same) by 0.01 eV (0.7%), and more held layers by 0.06 eV (3.8%), where the percentages are of those energies' mean size.", "method": "Plane-wave PAW DFT in our DFT code. rev-vdW-DF2 made the structures and vibrations, from starts that learned potentials proposed, and r²SCAN+rVV10, optB88-vdW and RPBE are single points on those structures. optB88-vdW is close kin to rev-vdW-DF2, so their agreement shows little, and RPBE has no dispersion, so it binds large fragments too weakly. A star marks what is adsorbed. Each fragment is alone in its cell on a clean face, where a film that grows is crowded and rough. Energies are electronic, with no zero-point energy unless they say so. The slab is Ta27Si60, with its lowest 45 atoms held, in a cell of 1.53 nm² by 22.5 Å, with a dipole correction. Its k-mesh is 2×2 shifted for structures and 3×3 shifted for energies, which are extrapolated from a Gaussian smearing of 0.2 eV. Each energy had a search for lower electronic states. rev-vdW-DF2's also tested for a magnet, and the other methods have spin only where it found one. Wavenumbers are with the slab held still, so by the reduced mass the stretch of a bond to one of its atoms is too low, by up to about half where that atom is much the lighter. Reactants and products are each at their lowest found, and apart, from runs that aren't among those timed here. For a metal complex that any cycle doses, a whole silane, H2, O2, O3 and N2O, that is only among the forms in which it lands from the gas. Free molecules and solids were relaxed in rev-vdW-DF2 too, in cells and meshes of their own, and each method has one cutoff for them and the slab. Atoms count as bonded within 1.22 times the sum of their covalent radii plus 0.1 Å, and hollows of different stacking aren't told apart.", "search": "The learned potential PET-MAD began 18 scans and 40 guesses with the bonds half made, and refined the lowest, which it also tried at 24 other places. Another learned potential climbed from 32 copies of the lowest tops. DFT tried 2 of the lowest paths, and a lower one may exist. Moves between sites and conformers are taken to be faster than the step. One calculator jumped between all these structures, which is the likely cause of any warning on its trajectory's energy.", "known_errors": ["Against 15 barriers of small molecules on Ru, Rh, Ir and NiAl, derived from measurements (three are those of functionals that match molecular beams, one of them RPBE), the mean absolute error was 0.41 eV (46% of the mean size) in rev-vdW-DF2, 0.50 (55%) in r²SCAN+rVV10, 0.35 (39%) in optB88-vdW and 0.16 (18%) in RPBE. On average rev-vdW-DF2 put the 7 from the gas 0.56 eV (77%) too low, the 5 splittings on the surface 0.29 eV (31%) too low and the 3 recombinations 0.28 eV (22%) too high. In rev-vdW-DF2, 29 differences between them of over 0.2 eV (0.87 on average) were 58% off, and 86% had the right sign. So rev-vdW-DF2 missed our pass mark (0.2 eV and 25%, with differences under 50% off and 85% right in sign). RPBE met it. Trends between faces are barely tested. No measured case had a halogen, a precursor or a large ligand, or was on Mo or a silicide.", "A random 162 steps were searched again on PET-MAD alone, about three times as hard and from another seed. In rev-vdW-DF2 its top was over 0.1 eV lower (about 14% of a typical barrier) in 24, and that much higher in 11. Only 10 of the lower ones were converged saddles that lead to the products, and those were at most 0.5 eV lower.", "As a test of the program alone, VASP made r²SCAN+rVV10 single points on the same structures for 1099 steps of smaller fragments without spin. Its barriers differed from our DFT code's by a mean 0.004 eV (0.6% of their mean size), and by at most 0.03."], "outcome": "The top is a saddle that was converged on DFT's forces, with a negative curvature along its mode. DFT relaxations from its two sides gave the structures before and after it. Those could stop at 0.05 eV/Å, so either may be a shelf and no true minimum.", "top_above_the_reactants_eV": {"rev-vdW-DF2": 0.25, "r²SCAN+rVV10": 0.27, "optB88-vdW": 0.3, "RPBE": 0.27, "range": "0.05 eV, 18% of their mean size (0.05 eV without RPBE)"}, "top_above_the_free_molecule_eV": {"rev-vdW-DF2": -0.71, "r²SCAN+rVV10": -0.76, "optB88-vdW": -0.5, "RPBE": 0.08, "range": "0.84 eV, 164% of their mean size (0.26 eV without RPBE)", "signs": "differ, but only by RPBE's"}, "reaction_energy_eV": {"rev-vdW-DF2": -0.52, "r²SCAN+rVV10": -0.61, "optB88-vdW": -0.6, "RPBE": -0.4, "range": "0.21 eV, 39% of their mean size (0.09 eV without RPBE)", "signs": "agree"}, "rates": {"about": "By transition-state theory, at kT/h over the highest in free energy of the top and the two sides, with no tunnelling, diffusion or count of equivalent paths. Where two fragments meet, a constant is per site, and is to be multiplied by both coverages. The adsorbate's atoms vibrate harmonically on a rigid slab, with imaginary modes and those under 50 cm⁻¹ raised to that, which understates the entropy of what is loosely bound.", "°C": [200, 300, 400], "forward": {"rev-vdW-DF2_zero_point_change_to_the_top_eV": -0.02, "rev-vdW-DF2_prefactor_over_the_top_at_300_°C_per_s": "2.3e+12", "log10_rate_constant_per_s": {"rev-vdW-DF2": [9.9, 10.3, 10.7], "r²SCAN+rVV10": [9.7, 10.2, 10.5], "optB88-vdW": [9.3, 9.9, 10.3], "RPBE": [9.7, 10.2, 10.5], "range": [0.6, 0.4, 0.4], "range_without_RPBE": [0.6, 0.4, 0.4]}}, "backward": {"rev-vdW-DF2_zero_point_change_to_the_top_eV": -0.03, "rev-vdW-DF2_prefactor_over_the_top_at_300_°C_per_s": "2.9e+12", "log10_rate_constant_per_s": {"rev-vdW-DF2": [4.6, 6.0, 6.9], "r²SCAN+rVV10": [3.5, 5.0, 6.1], "optB88-vdW": [3.2, 4.8, 5.9], "RPBE": [5.6, 6.8, 7.6], "range": [2.4, 2.0, 1.7], "range_without_RPBE": [1.4, 1.2, 1.0]}}, "from_the_gas": {"about": "Of an ideal gas that is trapped at every collision, and then either leaves or takes this step, on 15 sites a nm².", "collisions_per_site_and_s_at_10_Pa": [9900.0, 9000.0, 8300.0], "log10_chance_per_collision": {"rev-vdW-DF2": [0.0, 0.0, 0.0], "r²SCAN+rVV10": [0.0, 0.0, 0.0], "optB88-vdW": [-0.1, -0.3, -0.7], "RPBE": [-5.3, -5.1, -4.9], "range": [5.3, 5.1, 4.9], "range_without_RPBE": [0.1, 0.3, 0.7]}}}, "in_rev-vdW-DF2": {"apart": {"SiH3Cl*": "Si to 1 Si and 2 Ta; H to 1 Ta (×2)", "Cl*": "Cl to 1 Si and 1 Ta", "SiH3*": "Si to 1 Si and 1 Ta; H to 1 Ta"}, "along_the_path": {"before": {"eV_against_the_top_on_the_structures_mesh": -0.2, "parting_Si1–Cl5_Å": 2.12, "bonded": "Si to 1 Si and 2 Ta; H to 1 Ta (×2)"}, "top": {"eV_against_the_top_on_the_structures_mesh": 0.0, "parting_Si1–Cl5_Å": 2.57, "bonded": "Si to 1 Si and 2 Ta; H to 1 Ta (×2); Cl to 1 Si"}, "after": {"eV_against_the_top_on_the_structures_mesh": -0.64, "parting_Si1–Cl5_Å": 4.27, "bonded": "Si to 2 Si and 2 Ta; H to 1 Ta (×2); Cl to 1 Si and 1 Ta"}}, "at_the_top": {"bonds_to_the_slab_Å": {"Si1–Ta(s)": [2.58, 2.58], "Si1–Si(s)": [2.75], "H2–Ta(s)": [1.89], "H3–Ta(s)": [1.9], "Cl5–Si(s)": [2.28]}, "own_bonds_Å": {"Si1–H2": 1.74, "Si1–H3": 1.71, "Si1–H4": 1.49, "Si1–Cl5": 2.57}, "bader_charge_e": -0.92, "bader_charges_e": {"Si1": 1.43, "H2": -0.51, "H3": -0.54, "H4": -0.61, "Cl5": -0.68}, "work_function_eV": {"clean": 4.94, "with_it": 4.83}, "d_band_centre_of_the_bonded_atoms_when_clean_eV": 0.62, "largest_move_of_a_slab_atom_Å": 0.16, "wavenumbers_cm-1": "124i 87 121 183 237 319 572 602 650 673 923 1087 1479 1487 2177", "structure_Å": "Si1 0.00 0.00 1.07; H2 -0.34 1.67 0.76; H3 1.24 -1.18 1.19; H4 -0.70 -0.19 2.36; Cl5 1.93 1.20 2.27; Ta(s) -0.13 1.40 -1.10; Ta(s) 1.23 -1.44 -0.68; Si(s) 2.34 1.00 0.04"}}, "doubts": ["Some of these results are doubtful; see the notes after them."], "notes_on_the_results": {"doubts": ["On PET-MAD the molecule broke as it landed in 7 of 40 tries, so it probably also has a faster way to split than this one."]}, "run_times": ["a search for a fragment's poses with the learned potential PET-MAD (92 atoms): 499 s on 16 vCPUs (AMD EPYC).", "a search for a step's saddles with the learned potential PET-MAD (92 atoms): 617 s on 16 vCPUs (AMD EPYC).", "rev-vdW-DF2 search for a saddle and its ends in our DFT code, with the learned potential PET-MAD choosing the steps (92 atoms): 3,016 s on 16 vCPUs (AMD EPYC).", "rev-vdW-DF2 relaxation of a slab in our DFT code (87 atoms): 36 s on 16 vCPUs (AMD EPYC).", "rev-vdW-DF2 single point on a slab in our DFT code, with a search for lower electronic states, 3 runs (87 to 92 atoms): 24 to 360 s each on 16 vCPUs (AMD EPYC).", "r²SCAN+rVV10 single point on a slab in our DFT code, with a search for lower electronic states, 2 runs (87 to 92 atoms): 109 to 227 s each on 16 vCPUs (AMD EPYC).", "optB88-vdW single point on a slab in our DFT code, with a search for lower electronic states, 2 runs (87 to 92 atoms): 45 to 100 s each on 16 vCPUs (AMD EPYC).", "RPBE single point on a slab in our DFT code, with a search for lower electronic states, 2 runs (87 to 92 atoms): 39 to 67 s each on 16 vCPUs (AMD EPYC).", "searches for saddles and their ends with a learned potential, and not DFT (92 atoms): 24 s on one shared H100.", "rev-vdW-DF2 force constants of an adsorbate by finite differences in our DFT code (92 atoms): 565 s on 16 vCPUs (AMD EPYC)."]}